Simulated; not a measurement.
{"formula": "Zr3Se2", "space_group": "I4/mmm", "property": "relaxed structure and formation energy", "method": {"name": "r²SCAN+rVV10", "program": "dft", "known_error": "On layered crystals in our tests, it missed measured formation enthalpies by 0.08 eV per atom and volumes by 1.9% on average. Its competing phases and elements may have used one too. Put on one zero, their energies agreed within 0.13 meV per atom in nine of ten, but about one magnetic run in fifty ended in another state."}, "notes": ["The hull is built from a list of measured and predicted phases of these elements, in the same method. Most of those were relaxed by a learned potential and then loosely by DFT, which in a few left the potential's cell as it was.", "In our tests the cohesive energies of 22 transition metals missed by 0.4 eV per atom on average, and a compound carries its elements' errors in proportion.", "The states at the Fermi level are averaged over about 0.1 eV.", "A label such as Zr1 counts that element's sites, in the structure's order.", "The formation energy is relative to ω-Zr (lower in r²SCAN+rVV10 than its usual form) and trigonal Se."], "values": {"formation_energy_eV_per_atom": -1.227, "energy_above_hull_meV_per_atom": 65, "cohesive_energy_eV_per_atom": 5.9, "band_gap_eV": 0.0, "states_at_fermi_level_per_eV_per_atom": 0.33, "unenhanced_sommerfeld_coefficient_mJ_per_K2_per_mol_of_atoms": 0.78, "density_g_per_cm3": 6.62, "volume_Å3_per_atom": 21.64, "magnetic_order": "none", "dimensions_of_bonding": 2, "is_polar": false, "nearest_neighbours_Å": {"Zr–Se": 2.74}, "neighbours": {"Zr1": "2 Se at 2.83 Å (180° apart) and 12 Zr (8 at 3.17 and 4 at 3.63 Å)", "Zr2": "5 Se (4 at 2.74 and 1 at 3.54 Å) and 9 Zr (4 at 3.17, 4 at 3.63 and 1 at 3.73 Å)", "Se": "6 Zr (4 at 2.74, 1 at 2.83 and 1 at 3.54 Å)"}, "lowest_mixture_of_other_formulas": [{"formula": "Zr2Se", "space_group": "Pnnm", "share_of_atoms": 0.6, "formation_energy_eV_per_atom": -1.091, "structure_is_from": "the Materials Project"}, {"formula": "ZrSe", "space_group": "P-6m2", "share_of_atoms": 0.4, "formation_energy_eV_per_atom": -1.592, "structure_is_from": "the Materials Project"}], "energy_above_that_mixture_meV_per_atom": 65}, "structure": {"cell": {"a": 3.626, "c": 16.459}, "sites": [["Zr", "2a", 0, 0, 0], ["Zr", "4e", 0, 0, 0.3865], ["Se", "4e", 0, 0, 0.1717]], "relaxed_in": "r²SCAN+rVV10", "before_relaxation": {"source": "a guess, made by putting other elements into a known structure and scaling its cell", "space_group": "I4/mmm", "cell": {"a": 3.554, "c": 18.056}, "sites": [["Zr", "2a", 0, 0, 0], ["Zr", "4e", 0, 0, 0.4076], ["Se", "4e", 0, 0, 0.1625]]}}, "notes_on_the_results": {"notes": ["DFT reaches this structure both by itself and after a learned potential has taken the relaxation's first steps. No distortion of lower symmetry was looked for, except any that an order of spins or orbitals brings, so the crystal may be unstable against one.", "The strongest bonds, judged by their lengths, form layers, and the shortest contact between those is Zr–Se at 3.54 Å. The longer bonds between the layers would make it count as three-dimensional if all were about 0.1 Å shorter, so calling it layered says little about how firmly the layers hold.", "Another structure of this formula, one from the Materials Project in space group P-6m2, lies 221 meV per atom above the crystal.", "No lower state came from starting with parallel spins."]}, "run_times": {"relaxation_and_ground_state": ["The learned potential PET-MAD, first guess at the structure, which DFT may not use (5 atoms): 14 s on 4 vCPUs (AMD EPYC).", "r²SCAN+rVV10 single point, 5 runs (5 atoms): from 6 s (400 k-points, light settings) to 10 s (400 k-points, spin-polarised, light settings) on 4 vCPUs (AMD EPYC), summing to 39 s.", "r²SCAN+rVV10 relaxation, 4 runs (5 atoms): from 8 s (128 k-points, spin-polarised, 2 steps) to 17 s (128 k-points, spin-polarised, 8 steps) on 4 vCPUs (AMD EPYC), summing to 57 s.", "r²SCAN+rVV10 relaxation (5 atoms, 800 k-points, 6 steps): 10 s on 16 vCPUs (AMD EPYC).", "r²SCAN+rVV10 single point with band energies (5 atoms, 512 k-points, bands at 184 k-points): 14 s on 4 vCPUs (AMD EPYC).", "Together these used 11 vCPU-minutes."]}}